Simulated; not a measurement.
{"material": "TiAl₂ on CdS(10-10)", "family": "metallic compounds on III–V and II–VI semiconductors", "design": {"semiconductor": "CdS", "face": "(10-10)", "contact": "TiAl2"}, "name": "TiAl₂ on CdS(10-10)", "semiconductor": "CdS", "semiconductor_face": "(10-10)", "contact": "TiAl2", "contact_structure": "relaxed from COD 1528043", "contact_space_group": "Cmmm", "spin": "none, so any magnetic order is left out", "terminating_element": null, "segregated_element": null, "method": "Periodic cells of alternating semiconductor and contact, each with two interfaces and its own orientation of the contact, which takes the strain. The learned potential PET-MAD chose each cell's endings and arrangement. Our DFT code then relaxed all but the semiconductor's middle in r²SCAN (PAW, 480 eV). A barrier joins r²SCAN's Fermi level to the bulk's HSE06 band edges through the electrostatic potential in that middle, with spin–orbit coupling in the valence edge. It and the interface energy are means of the cell's two interfaces. The interface energy is against the bulk semiconductor and the strained contact, whose strain energy is the learned potential's, at the chemical potentials given, which are in the middle of any range that is left free, and against the pure element for any added atoms. That with no reservoir has each cell at the potentials that favour it least, of those that the two crystals allow. A relaxation has settled once its forces are under 0.12 eV/Å and the next step promises under 0.03 eV, or once they are under 0.35 eV/Å and two steps have gained under 0.03 eV.", "check_against_measurements": {"summary": "This method failed its comparison with measurements on such contacts. Against 47 published barriers of cleanly laid contacts on III–V crystals, nearly all pure metals and two on an antimony-covered face, it was 0.30 eV off (root mean square), and 0.19 eV too low on average. The difference between two contacts on one crystal was 0.22 eV off, which is worse than the 0.17 eV of predicting none, though the difference between two semiconductors under one metal did beat that. These compounds, the ordered alloys and interface energies are unchecked. So these values are this method's, and aren't known to be a real contact's.", "properties": {}}, "notes": ["every interface is clean and at 0 K; the search lets the outer 3 to 4 Å of each crystal mix, which for a reactive metal can take up most or all of the contact, as that may be only 11 Å thick", "the search is short and can miss the lowest arrangement, and the barriers have no image lowering or band bending", "the k-mesh is shifted to leave out the zone's centre, so states at a band's very edge aren't sampled; a negative barrier means that the Fermi level lies in the band, and its size is rough", "VASP supplied the band edges' small steps from the k-mesh to the true extrema, and the spin–orbit shift", "the comparison with measurements above has no II–VI crystal; in a separate one, electron barriers on ZnS, ZnTe and CdTe were nearly 0.4 eV too low"], "caution": "Some of these results are doubtful; see the notes after them.", "electron_barrier_eV": -0.02, "hole_barrier_eV": 2.18, "hse06_band_gap_eV": 2.16, "interface_energy_J_per_m2": 0.49, "interface_energy_with_no_reservoir_J_per_m2": 1.1, "values_are": "means over the cells", "cells_without_a_result": 0, "barrier_standard_error_eV": 0.13, "barrier_standard_error_is": "from these cells' scatter", "chemical_potentials_against_the_elements_eV": {"Cd": -0.81, "S": -0.81, "Ti": -0.71, "Al": -0.36}, "cells": [{"contact_face": "(110)", "contact_strains_percent": [6.8, 4.5], "area_angstrom2": 56.5, "formula": "Al30Cd24S30Ti16", "electron_barrier_eV": -0.15, "hole_barrier_eV": 2.32, "interface_energy_J_per_m2": 0.24, "k_mesh": [4, 4, 1], "largest_force_eV_per_angstrom": 0.097, "relaxation_settled": true, "thickest_mixed_layer_angstrom": 0.0, "contact_atoms": 46, "contact_atoms_over_3.6_angstrom_from_the_semiconductors": 27, "structure_from_the_learned_potential": {"lattice_angstrom": [[4.17, 6.778, 0.0], [-4.17, 6.778, 0.0], [0.017, 4.9, 37.877]], "species": ["Al", "Al", "Ti", "Ti", "Al", "Al", "Ti", "Ti", "Al", "Al", "S", "S", "S", "S", "S", "Cd", "Cd", "Cd", "Cd", "S", "S", "S", "S", "Cd", "Cd", "Cd", "S", "Cd", "S", "Cd", "S", "Cd", "S", "Cd", "S", "Cd", "S", "Cd", "S", "Cd", "S", "Cd", "S", "Cd", "S", "Cd", "S", "Cd", "S", "Cd", "S", "Cd", "S", "Cd", "S", "Cd", "S", "Cd", "Cd", "S", "S", "S", "S", "S", "Al", "Al", "Ti", "Ti", "Al", "Al", "Ti", "Ti", "Al", "Al", "Al", "Al", "Al", "Al", "Ti", "Ti", "Al", "Al", "Ti", "Ti", "Al", "Al", "Al", "Al", "Al", "Al", "Ti", "Ti", "Al", "Al", "Ti", "Ti", "Al", "Al", "Al", "Al"], "cartesian_positions_angstrom": [[-0.019, 12.652, -16.726], [0.006, 5.875, -16.727], [-2.096, 3.839, -16.143], [2.082, 3.867, -15.99], [0.017, 1.981, -15.451], [-0.03, 8.763, -15.448], [2.079, 6.591, -14.998], [-2.087, 6.702, -15.031], [0.345, 4.462, -13.967], [-0.344, 11.247, -13.968], [-2.081, 4.606, -13.858], [0.054, 7.187, -13.655], [-0.06, 0.398, -13.659], [0.138, 4.172, -11.572], [-0.136, 10.951, -11.576], [0.032, 6.702, -11.119], [-0.038, 13.48, -11.119], [-2.087, 3.471, -10.451], [-2.084, 10.101, -10.182], [2.083, 7.699, -10.11], [-2.087, 7.558, -10.116], [-2.084, 4.187, -7.953], [2.087, 4.232, -7.827], [2.082, 6.785, -7.708], [-2.088, 6.719, -7.692], [-0.023, 3.421, -6.619], [0.005, 0.861, -6.599], [0.026, 10.197, -6.618], [-0.01, 7.637, -6.6], [0.0, 0.003, -4.214], [0.0, 11.004, -4.214], [0.0, 6.781, -4.214], [0.0, 4.226, -4.214], [2.085, 3.392, -3.01], [-2.085, 7.615, -3.01], [-2.085, 3.392, -3.01], [2.085, 7.615, -3.01], [-2.085, 6.781, -0.602], [-2.085, 4.226, -0.602], [2.085, 6.781, -0.602], [2.085, 4.226, -0.602], [0.0, 10.169, 0.602], [0.0, 7.615, 0.602], [0.0, 3.392, 0.602], [0.0, 0.837, 0.602], [0.0, 6.781, 3.01], [0.0, 4.226, 3.01], [0.0, 0.003, 3.01], [0.0, 11.004, 3.01], [-2.085, 3.392, 4.214], [2.085, 7.615, 4.214], [2.085, 3.392, 4.214], [-2.085, 7.615, 4.214], [2.089, 6.855, 6.664], [2.094, 4.299, 6.55], [-2.085, 6.859, 6.645], [-2.079, 4.305, 6.562], [0.017, 10.148, 7.611], [0.001, 3.379, 7.609], [-0.011, 7.658, 7.954], [0.016, 0.887, 7.956], [-0.15, 11.591, 9.759], [0.144, 4.81, 9.766], [2.079, 9.434, 10.212], [-0.094, 7.192, 10.335], [0.091, 0.414, 10.337], [-2.089, 5.081, 11.079], [2.087, 5.283, 11.191], [-0.046, 9.895, 11.518], [0.048, 3.12, 11.522], [-2.081, 7.966, 12.142], [2.088, 7.953, 12.14], [0.034, 12.738, 12.852], [-0.032, 5.961, 12.852], [-2.08, 3.778, 13.406], [2.089, 3.76, 13.37], [0.011, 8.438, 14.006], [-0.004, 1.661, 14.008], [-2.082, 6.331, 14.653], [2.089, 6.309, 14.634], [-0.0, 4.383, 15.209], [0.007, 11.16, 15.21], [2.091, 9.221, 15.77], [-2.078, 9.23, 15.752], [0.009, 0.358, 16.387], [0.0, 7.136, 16.387], [-2.077, 4.995, 17.003], [2.093, 4.988, 17.001], [0.006, 9.64, 17.603], [0.007, 2.864, 17.602], [-2.078, 7.525, 18.259], [2.092, 7.534, 18.22], [0.006, 5.597, 18.791], [0.006, 12.374, 18.791], [-2.075, 3.673, 19.348], [2.096, 3.67, 19.375], [-0.018, 1.555, 19.944], [0.034, 8.332, 19.947], [-2.076, 6.187, 20.666], [2.095, 6.25, 20.618]]}, "structure_relaxed_in_r2scan": {"lattice_angstrom": [[4.17, 6.778, 0.0], [-4.17, 6.778, 0.0], [0.007, 4.888, 37.909]], "species": ["Al", "Al", "Ti", "Ti", "Al", "Al", "Ti", "Ti", "Al", "Al", "S", "S", "S", "S", "S", "Cd", "Cd", "Cd", "Cd", "S", "S", "S", "S", "Cd", "Cd", "Cd", "S", "Cd", "S", "Cd", "S", "Cd", "S", "Cd", "S", "Cd", "S", "Cd", "S", "Cd", "S", "Cd", "S", "Cd", "S", "Cd", "S", "Cd", "S", "Cd", "S", "Cd", "S", "Cd", "S", "Cd", "S", "Cd", "Cd", "S", "S", "S", "S", "S", "Al", "Al", "Ti", "Ti", "Al", "Al", "Ti", "Ti", "Al", "Al", "Al", "Al", "Al", "Al", "Ti", "Ti", "Al", "Al", "Ti", "Ti", "Al", "Al", "Al", "Al", "Al", "Al", "Ti", "Ti", "Al", "Al", "Ti", "Ti", "Al", "Al", "Al", "Al"], "cartesian_positions_angstrom": [[-0.011, 12.671, -16.752], [0.005, 5.895, -16.75], [-2.091, 3.967, -16.22], [2.083, 3.897, -16.0], [0.056, 1.961, -15.468], [-0.064, 8.738, -15.465], [2.083, 6.584, -15.02], [-2.089, 6.709, -15.032], [0.335, 4.477, -14.018], [-0.337, 11.259, -14.02], [-2.086, 4.524, -13.891], [0.054, 7.15, -13.653], [-0.061, 0.377, -13.651], [0.133, 4.175, -11.576], [-0.135, 10.954, -11.577], [0.034, 6.698, -11.132], [-0.039, 13.476, -11.13], [-2.086, 3.482, -10.484], [-2.085, 10.111, -10.213], [2.082, 7.715, -10.102], [-2.087, 7.57, -10.106], [-2.085, 4.193, -7.943], [2.085, 4.237, -7.826], [2.084, 6.787, -7.739], [-2.087, 6.721, -7.714], [-0.024, 3.416, -6.639], [0.005, 0.858, -6.587], [0.024, 10.193, -6.639], [-0.008, 7.635, -6.587], [0.0, 0.003, -4.214], [0.0, 11.004, -4.214], [0.0, 6.781, -4.214], [0.0, 4.226, -4.214], [2.085, 3.392, -3.01], [-2.085, 7.615, -3.01], [-2.085, 3.392, -3.01], [2.085, 7.615, -3.01], [-2.085, 6.781, -0.602], [-2.085, 4.226, -0.602], [2.085, 6.781, -0.602], [2.085, 4.226, -0.602], [0.0, 10.169, 0.602], [0.0, 7.615, 0.602], [0.0, 3.392, 0.602], [0.0, 0.837, 0.602], [0.0, 6.781, 3.01], [0.0, 4.226, 3.01], [0.0, 0.003, 3.01], [0.0, 11.004, 3.01], [-2.085, 3.392, 4.214], [2.085, 7.615, 4.214], [2.085, 3.392, 4.214], [-2.085, 7.615, 4.214], [2.088, 6.84, 6.685], [2.09, 4.286, 6.535], [-2.086, 6.834, 6.668], [-2.083, 4.288, 6.547], [0.008, 10.129, 7.633], [-0.0, 3.358, 7.629], [-0.015, 7.64, 7.95], [0.016, 0.87, 7.95], [-0.147, 11.605, 9.719], [0.145, 4.82, 9.724], [2.076, 9.433, 10.224], [-0.167, 7.179, 10.344], [0.167, 0.403, 10.344], [-2.088, 5.056, 11.103], [2.087, 5.311, 11.179], [-0.083, 9.9, 11.527], [0.083, 3.126, 11.532], [-2.085, 7.978, 12.153], [2.087, 7.976, 12.157], [0.027, 12.751, 12.858], [-0.025, 5.974, 12.857], [-2.084, 3.789, 13.432], [2.086, 3.768, 13.39], [-0.001, 8.442, 14.027], [0.004, 1.664, 14.029], [-2.084, 6.3, 14.67], [2.087, 6.315, 14.605], [-0.002, 4.39, 15.214], [0.006, 11.168, 15.215], [2.087, 9.239, 15.754], [-2.083, 9.243, 15.758], [0.004, 0.364, 16.389], [-0.0, 7.141, 16.388], [-2.082, 5.003, 17.014], [2.087, 5.006, 17.008], [0.008, 9.633, 17.609], [-0.004, 2.856, 17.609], [-2.082, 7.509, 18.268], [2.087, 7.522, 18.224], [0.004, 5.613, 18.81], [0.002, 12.39, 18.81], [-2.082, 3.71, 19.335], [2.089, 3.684, 19.355], [-0.034, 1.565, 19.95], [0.04, 8.343, 19.951], [-2.083, 6.228, 20.691], [2.089, 6.238, 20.635]]}}, {"contact_face": "(021)", "contact_strains_percent": [3.2, -3.3], "area_angstrom2": 113.1, "formula": "Al61Cd47S53Ti32", "electron_barrier_eV": 0.11, "hole_barrier_eV": 2.05, "interface_energy_J_per_m2": 0.75, "rough_electron_barriers_at_the_semiconductors_upper_and_lower_faces_from_the_field_in_its_middle_eV": [0.18, 0.05], "depth_of_the_deepest_atom_whose_bonding_differs_from_the_bulks_angstrom": 4.8, "k_mesh": [4, 2, 1], "largest_force_eV_per_angstrom": 0.085, "relaxation_settled": true, "thickest_mixed_layer_angstrom": 1.0, "contact_atoms": 93, "contact_atoms_over_3.6_angstrom_from_the_semiconductors": 55, "structure_from_the_learned_potential": {"lattice_angstrom": [[4.17, 6.778, 0.0], [-12.511, 6.778, 0.0], [4.512, -2.885, 35.243]], "species": ["Al", "Al", "Al", "Al", "Al", "Al", "Al", "Al", "Al", "Al", "Al", "Al", "Ti", "Ti", "Ti", "Ti", "Al", "Al", "Al", "Cd", "Ti", "Ti", "S", "Ti", "S", "Cd", "S", "Cd", "S", "S", "S", "S", "S", "Cd", "Cd", "S", "S", "Cd", "Cd", "Cd", "Cd", "S", "S", "Cd", "S", "Cd", "S", "Cd", "S", "Cd", "S", "Cd", "S", "Cd", "S", "Cd", "S", "Cd", "S", "Cd", "S", "Cd", "S", "Cd", "S", "Cd", "S", "Cd", "S", "Cd", "S", "Cd", "S", "Cd", "S", "Cd", "S", "Cd", "S", "Cd", "S", "Cd", "S", "Cd", "S", "Cd", "S", "Cd", "S", "Cd", "S", "Cd", "S", "Cd", "S", "Cd", "S", "Cd", "S", "Cd", "S", "Cd", "S", "Cd", "S", "Cd", "S", "Cd", "Cd", "S", "Cd", "Cd", "S", "S", "S", "Cd", "S", "S", "S", "S", "Ti", "Cd", "Al", "Al", "S", "Al", "Al", "Al", "Al", "Al", "Al", "Al", "Al", "Ti", "Ti", "Ti", "Ti", "Al", "Al", "Al", "Al", "Ti", "Ti", "Ti", "Ti", "Al", "Al", "Al", "Al", "Al", "Al", "Al", "Al", "Al", "Al", "Al", "Al", "Ti", "Ti", "Ti", "Ti", "Al", "Al", "Al", "Al", "Ti", "Ti", "Ti", "Ti", "Al", "Al", "Al", "Al", "Al", "Al", "Al", "Al", "Al", "Al", "Al", "Al", "Ti", "Ti", "Ti", "Ti", "Al", "Al", "Al", "Al", "Ti", "Ti", "Ti", "Ti"], "cartesian_positions_angstrom": [[-1.442, 0.821, -14.461], [0.66, 4.27, -14.424], [-4.564, 9.32, -14.404], [-6.658, 5.948, -14.368], [-3.916, 2.184, -14.026], [-7.036, 10.66, -13.824], [-1.744, 5.549, -13.813], [-9.046, 7.269, -13.76], [0.972, 1.822, -13.417], [-4.247, 6.897, -13.406], [3.026, 5.209, -13.421], [-6.343, 3.497, -13.386], [-1.533, 3.041, -12.992], [-8.794, 4.762, -12.864], [-6.585, 8.246, -12.808], [0.647, 6.564, -12.851], [-3.723, 4.322, -12.237], [-11.056, 6.138, -12.22], [-1.628, 7.776, -12.195], [-9.135, 9.489, -12.097], [-6.107, 5.679, -11.594], [-4.06, 9.027, -11.576], [-3.228, 1.928, -11.497], [-1.181, 0.526, -11.517], [0.144, 2.518, -11.313], [-1.159, 4.927, -10.747], [-8.108, 4.631, -10.581], [-6.89, 10.457, -10.524], [-6.009, 7.85, -10.434], [1.303, 5.876, -10.391], [-4.323, 5.036, -10.194], [-7.758, 13.047, -10.138], [-2.476, 7.811, -10.072], [-9.931, 10.38, -9.745], [-6.001, 3.313, -9.469], [-1.869, 4.252, -8.104], [-6.286, 10.758, -7.94], [-6.312, 6.851, -7.925], [1.926, 6.648, -7.881], [-10.604, 6.514, -7.771], [-2.078, 6.696, -7.592], [2.128, 4.16, -7.407], [-6.221, 4.371, -7.283], [-3.885, 3.52, -6.649], [0.012, 7.727, -6.64], [-0.085, 3.294, -6.58], [-0.141, 0.759, -6.678], [-4.254, 10.132, -6.572], [-4.224, 7.59, -6.648], [-8.225, 10.005, -6.512], [-8.469, 7.478, -6.741], [0.0, 6.781, -4.214], [0.0, 4.226, -4.214], [0.0, 0.003, -4.214], [-8.341, 11.004, -4.214], [-4.17, 6.781, -4.214], [-4.17, 4.226, -4.214], [-8.341, 6.781, -4.214], [-4.17, 11.004, -4.214], [-2.085, 3.392, -3.01], [2.085, 7.615, -3.01], [2.085, 3.392, -3.01], [-10.426, 7.615, -3.01], [-6.256, 3.392, -3.01], [-2.085, 7.615, -3.01], [-6.256, 10.169, -3.01], [-6.256, 7.615, -3.01], [2.085, 6.781, -0.602], [2.085, 4.226, -0.602], [-10.426, 6.781, -0.602], [-6.256, 11.004, -0.602], [-2.085, 6.781, -0.602], [-2.085, 4.226, -0.602], [-6.256, 6.781, -0.602], [-6.256, 4.226, -0.602], [0.0, 3.392, 0.602], [0.0, 0.837, 0.602], [-8.341, 10.169, 0.602], [-8.341, 7.615, 0.602], [-4.17, 3.392, 0.602], [0.0, 7.615, 0.602], [-4.17, 10.169, 0.602], [-4.17, 7.615, 0.602], [0.0, 0.003, 3.01], [-8.341, 11.004, 3.01], [-8.341, 6.781, 3.01], [-4.17, 11.004, 3.01], [0.0, 6.781, 3.01], [0.0, 4.226, 3.01], [-4.17, 6.781, 3.01], [-4.17, 4.226, 3.01], [2.085, 3.392, 4.214], [-10.426, 7.615, 4.214], [-6.256, 10.169, 4.214], [-6.256, 7.615, 4.214], [-2.085, 3.392, 4.214], [2.085, 7.615, 4.214], [-6.256, 3.392, 4.214], [-2.085, 7.615, 4.214], [-10.539, 6.855, 6.647], [-6.36, 11.036, 6.663], [-6.245, 6.898, 6.743], [-6.307, 4.357, 6.546], [2.034, 6.653, 6.581], [1.852, 4.141, 6.632], [-1.827, 6.55, 6.422], [-1.94, 4.07, 6.668], [-8.523, 9.987, 7.367], [-4.218, 3.341, 7.367], [-3.88, 7.62, 7.486], [-4.219, 10.082, 7.6], [-0.725, 3.332, 8.882], [-0.008, 7.654, 7.845], [-8.472, 7.553, 7.949], [-0.174, 0.804, 8.099], [-2.231, 7.502, 9.492], [1.709, 5.195, 9.84], [-3.602, 10.923, 9.948], [-4.064, 3.892, 10.051], [-5.727, 7.213, 10.042], [3.032, 7.142, 10.235], [-8.889, 6.843, 10.489], [0.556, 8.465, 10.793], [-1.78, 5.021, 10.805], [-7.312, 10.224, 11.168], [-1.99, 9.829, 11.22], [-11.342, 8.122, 11.385], [-9.381, 11.371, 11.499], [-4.171, 6.376, 11.405], [0.616, 5.974, 11.83], [-1.272, 2.624, 11.832], [-4.564, 11.106, 11.993], [-6.628, 7.777, 11.987], [-1.735, 7.332, 12.301], [-6.992, 12.37, 12.445], [-9.038, 8.996, 12.568], [-3.818, 3.943, 12.548], [3.257, 6.881, 13.005], [-4.036, 8.62, 12.99], [1.161, 3.506, 13.006], [-6.158, 5.189, 13.01], [0.938, 8.17, 13.582], [-1.165, 4.768, 13.587], [-8.45, 6.484, 13.655], [-6.375, 9.896, 13.664], [-8.814, 11.172, 14.268], [-10.902, 7.774, 14.183], [-1.51, 9.464, 14.165], [-3.565, 6.12, 14.2], [-3.928, 10.797, 14.71], [-6.0, 7.412, 14.678], [-0.842, 2.34, 14.676], [1.245, 5.714, 14.679], [-1.188, 7.049, 15.2], [-3.278, 3.653, 15.241], [-6.4, 12.128, 15.225], [-8.477, 8.73, 15.249], [-3.612, 8.362, 15.776], [-5.687, 4.953, 15.759], [3.654, 6.668, 15.732], [1.576, 3.267, 15.756], [-5.925, 9.613, 16.366], [-7.992, 6.227, 16.378], [1.356, 7.925, 16.351], [-0.729, 4.538, 16.35], [-8.232, 10.877, 16.992], [-10.319, 7.496, 16.974], [-0.937, 9.19, 17.011], [-3.018, 5.806, 17.018], [1.828, 5.418, 17.52], [-0.259, 2.034, 17.518], [-3.369, 10.512, 17.534], [-5.462, 7.105, 17.518], [-5.831, 11.829, 18.009], [-7.916, 8.432, 18.024], [-2.702, 3.353, 18.029], [-0.616, 6.745, 18.025], [-3.075, 8.078, 18.569], [-5.161, 4.683, 18.577], [-8.307, 13.162, 18.513], [-10.382, 9.771, 18.552], [-5.524, 9.383, 19.056], [-7.609, 6.009, 19.124], [1.77, 7.69, 19.093], [-0.311, 4.301, 19.083], [-7.83, 10.637, 19.662], [-9.928, 7.272, 19.622], [-0.52, 8.964, 19.708], [-2.604, 5.565, 19.723], [2.408, 5.101, 20.364], [0.328, 1.75, 20.36], [-2.802, 10.218, 20.338], [-4.901, 6.817, 20.296]]}, "structure_relaxed_in_r2scan": {"lattice_angstrom": [[4.17, 6.778, 0.0], [-12.511, 6.778, 0.0], [4.524, -2.882, 35.258]], "species": ["Al", "Al", "Al", "Al", "Al", "Al", "Al", "Al", "Al", "Al", "Al", "Al", "Ti", "Ti", "Ti", "Ti", "Al", "Al", "Al", "Cd", "Ti", "Ti", "S", "Ti", "S", "Cd", "S", "Cd", "S", "S", "S", "S", "S", "Cd", "Cd", "S", "S", "Cd", "Cd", "Cd", "Cd", "S", "S", "Cd", "S", "Cd", "S", "Cd", "S", "Cd", "S", "Cd", "S", "Cd", "S", "Cd", "S", "Cd", "S", "Cd", "S", "Cd", "S", "Cd", "S", "Cd", "S", "Cd", "S", "Cd", "S", "Cd", "S", "Cd", "S", "Cd", "S", "Cd", "S", "Cd", "S", "Cd", "S", "Cd", "S", "Cd", "S", "Cd", "S", "Cd", "S", "Cd", "S", "Cd", "S", "Cd", "S", "Cd", "S", "Cd", "S", "Cd", "S", "Cd", "S", "Cd", "S", "Cd", "Cd", "S", "Cd", "Cd", "S", "S", "S", "Cd", "S", "S", "S", "S", "Ti", "Cd", "Al", "Al", "S", "Al", "Al", "Al", "Al", "Al", "Al", "Al", "Al", "Ti", "Ti", "Ti", "Ti", "Al", "Al", "Al", "Al", "Ti", "Ti", "Ti", "Ti", "Al", "Al", "Al", "Al", "Al", "Al", "Al", "Al", "Al", "Al", "Al", "Al", "Ti", "Ti", "Ti", "Ti", "Al", "Al", "Al", "Al", "Ti", "Ti", "Ti", "Ti", "Al", "Al", "Al", "Al", "Al", "Al", "Al", "Al", "Al", "Al", "Al", "Al", "Ti", "Ti", "Ti", "Ti", "Al", "Al", "Al", "Al", "Ti", "Ti", "Ti", "Ti"], "cartesian_positions_angstrom": [[-1.436, 0.833, -14.471], [0.658, 4.282, -14.419], [-4.568, 9.33, -14.406], [-6.659, 5.954, -14.366], [-3.928, 2.188, -14.054], [-7.048, 10.675, -13.825], [-1.745, 5.569, -13.79], [-9.042, 7.274, -13.756], [0.976, 1.834, -13.414], [-4.256, 6.914, -13.416], [3.025, 5.229, -13.428], [-6.344, 3.502, -13.378], [-1.546, 3.041, -13.012], [-8.793, 4.767, -12.896], [-6.567, 8.257, -12.821], [0.677, 6.622, -12.884], [-3.769, 4.279, -12.239], [-11.033, 6.16, -12.219], [-1.622, 7.834, -12.211], [-9.123, 9.477, -12.142], [-6.132, 5.682, -11.592], [-4.061, 9.05, -11.55], [-3.211, 1.957, -11.463], [-1.204, 0.541, -11.489], [0.142, 2.527, -11.324], [-1.12, 5.027, -10.923], [-8.106, 4.637, -10.592], [-6.933, 10.434, -10.566], [-5.998, 7.852, -10.437], [1.35, 5.867, -10.369], [-4.3, 5.062, -10.208], [-7.728, 13.058, -10.139], [-2.429, 7.825, -10.058], [-9.94, 10.37, -9.78], [-5.98, 3.342, -9.486], [-1.91, 4.213, -8.047], [-6.28, 10.753, -7.927], [-6.296, 6.859, -7.958], [1.934, 6.632, -7.871], [-10.597, 6.515, -7.802], [-2.087, 6.664, -7.615], [2.119, 4.132, -7.405], [-6.216, 4.387, -7.272], [-3.904, 3.488, -6.642], [-0.0, 7.7, -6.629], [-0.096, 3.285, -6.588], [-0.137, 0.744, -6.67], [-4.239, 10.132, -6.594], [-4.216, 7.594, -6.638], [-8.227, 10.0, -6.527], [-8.467, 7.471, -6.738], [0.0, 6.781, -4.214], [0.0, 4.226, -4.214], [0.0, 0.003, -4.214], [-8.341, 11.004, -4.214], [-4.17, 6.781, -4.214], [-4.17, 4.226, -4.214], [-8.341, 6.781, -4.214], [-4.17, 11.004, -4.214], [-2.085, 3.392, -3.01], [2.085, 7.615, -3.01], [2.085, 3.392, -3.01], [-10.426, 7.615, -3.01], [-6.256, 3.392, -3.01], [-2.085, 7.615, -3.01], [-6.256, 10.169, -3.01], [-6.256, 7.615, -3.01], [2.085, 6.781, -0.602], [2.085, 4.226, -0.602], [-10.426, 6.781, -0.602], [-6.256, 11.004, -0.602], [-2.085, 6.781, -0.602], [-2.085, 4.226, -0.602], [-6.256, 6.781, -0.602], [-6.256, 4.226, -0.602], [0.0, 3.392, 0.602], [0.0, 0.837, 0.602], [-8.341, 10.169, 0.602], [-8.341, 7.615, 0.602], [-4.17, 3.392, 0.602], [0.0, 7.615, 0.602], [-4.17, 10.169, 0.602], [-4.17, 7.615, 0.602], [0.0, 0.003, 3.01], [-8.341, 11.004, 3.01], [-8.341, 6.781, 3.01], [-4.17, 11.004, 3.01], [0.0, 6.781, 3.01], [0.0, 4.226, 3.01], [-4.17, 6.781, 3.01], [-4.17, 4.226, 3.01], [2.085, 3.392, 4.214], [-10.426, 7.615, 4.214], [-6.256, 10.169, 4.214], [-6.256, 7.615, 4.214], [-2.085, 3.392, 4.214], [2.085, 7.615, 4.214], [-6.256, 3.392, 4.214], [-2.085, 7.615, 4.214], [-10.553, 6.866, 6.674], [-6.364, 11.036, 6.652], [-6.237, 6.884, 6.765], [-6.337, 4.353, 6.538], [2.044, 6.66, 6.606], [1.85, 4.14, 6.617], [-1.849, 6.531, 6.427], [-1.963, 4.058, 6.651], [-8.53, 9.986, 7.37], [-4.24, 3.34, 7.374], [-3.886, 7.609, 7.489], [-4.235, 10.063, 7.628], [-0.793, 3.297, 8.913], [-0.028, 7.646, 7.79], [-8.461, 7.555, 7.942], [-0.174, 0.788, 8.068], [-2.188, 7.505, 9.522], [1.734, 5.196, 9.843], [-3.622, 10.941, 9.951], [-4.067, 3.871, 10.048], [-5.732, 7.231, 10.042], [3.031, 7.161, 10.235], [-8.893, 6.86, 10.514], [0.547, 8.46, 10.797], [-1.802, 5.016, 10.824], [-7.296, 10.217, 11.222], [-1.998, 9.852, 11.224], [-11.364, 8.113, 11.401], [-9.363, 11.375, 11.5], [-4.175, 6.405, 11.402], [0.623, 5.966, 11.829], [-1.261, 2.622, 11.866], [-4.505, 11.099, 12.04], [-6.609, 7.742, 12.009], [-1.726, 7.342, 12.32], [-6.984, 12.361, 12.471], [-9.047, 8.996, 12.561], [-3.823, 3.95, 12.55], [3.267, 6.888, 12.997], [-4.026, 8.618, 13.011], [1.158, 3.497, 12.994], [-6.149, 5.188, 13.016], [0.95, 8.175, 13.574], [-1.163, 4.763, 13.586], [-8.448, 6.479, 13.654], [-6.381, 9.889, 13.691], [-8.833, 11.178, 14.271], [-10.909, 7.771, 14.179], [-1.508, 9.471, 14.174], [-3.574, 6.118, 14.2], [-3.91, 10.786, 14.735], [-5.982, 7.411, 14.69], [-0.827, 2.334, 14.678], [1.265, 5.708, 14.662], [-1.182, 7.044, 15.213], [-3.264, 3.651, 15.249], [-6.39, 12.126, 15.236], [-8.47, 8.73, 15.255], [-3.598, 8.352, 15.788], [-5.671, 4.948, 15.757], [3.676, 6.667, 15.726], [1.594, 3.263, 15.748], [-5.917, 9.614, 16.388], [-7.984, 6.232, 16.39], [1.363, 7.93, 16.356], [-0.728, 4.542, 16.362], [-8.239, 10.883, 16.983], [-10.311, 7.5, 16.963], [-0.944, 9.203, 17.025], [-3.032, 5.818, 17.038], [1.823, 5.425, 17.513], [-0.265, 2.041, 17.516], [-3.368, 10.52, 17.542], [-5.464, 7.114, 17.526], [-5.824, 11.84, 18.021], [-7.919, 8.443, 18.042], [-2.698, 3.358, 18.05], [-0.614, 6.749, 18.04], [-3.064, 8.085, 18.588], [-5.153, 4.693, 18.594], [-8.295, 13.17, 18.528], [-10.37, 9.77, 18.551], [-5.514, 9.395, 19.087], [-7.61, 6.023, 19.14], [1.77, 7.692, 19.117], [-0.3, 4.313, 19.098], [-7.837, 10.641, 19.665], [-9.918, 7.293, 19.631], [-0.52, 8.972, 19.718], [-2.595, 5.571, 19.74], [2.384, 5.11, 20.323], [0.337, 1.767, 20.366], [-2.814, 10.229, 20.339], [-4.895, 6.836, 20.298]]}}], "notes_on_the_results": {"notes": ["in cells 1 and 2 the two interfaces together are rich in the semiconductor's anions, as the search could choose among a face's endings and add atoms; a real contact with fewer to draw on could have another barrier", "at electron barriers under 0.18 eV the Fermi level is inside r²SCAN's own conduction band, whose electrons may hold the barrier up", "the search could add or remove atoms at the chemical potentials given, as if from a reservoir, and the interface energy includes what that gained; had the two crystals been their only source, with pure elements left over, the same cells would give 1.10 J/m², or less if those elements reacted in turn", "the calculated gap is 0.2 to 0.4 eV narrower than the measured one"]}, "run_times": ["structure search with the learned potential PET-MAD, 2 runs (100 to 193 atoms): 654 to 1,394 s each on 16 vCPUs (AMD EPYC).", "r²SCAN relaxation in our DFT code, 2 runs (100 to 193 atoms): 156 to 507 s each on 16 vCPUs (Intel Xeon).", "r²SCAN single point in our DFT code (100 atoms): 195 s on 16 vCPUs (AMD EPYC).", "r²SCAN single point in our DFT code (193 atoms): 308 s on 16 vCPUs (Intel Xeon)."]}